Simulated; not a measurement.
{"material": "amorphous Zr₀.₈Ge₀.₂O₂ on 4H-SiC", "family": "amorphous insulators on GaN and silicon carbide", "design": {"channel": "4H-SiC", "host": "Zr", "guest": "Ge", "share": 0.2, "nitrogen": 0}, "what": "one cell of amorphous Zr₀.₈Ge₀.₂O₂", "formula": "Zr28Ge7O70", "method": "Quenched from the melt with the learned potential PET-MAD, which also gave the vibrations, and relaxed with its cell in r²SCAN (our DFT code). The gap with vibrations is from one snapshot, so its difference from the gap at rest is noisy. A gap is at Γ. It passes over one filled level for every 20 anions, and up to as many empty ones that are spread over fewer than ten atoms. The optical permittivity is from r²SCAN in VASP.", "check_against_measurements": {"summary": "Barriers for holes were compared with 18 photoemission values from three groups, mostly of simple oxides on GaN. A change of insulator within one group's values was 0.63 eV off, against 1.03 eV for predicting no change, but among the metal oxides alone it was hardly better than predicting no change. Barriers for electrons failed the same check (1.6 eV off, no better than no change), and oxynitrides, the interface's own dipole and the other properties are unchecked.", "properties": {"barrier for holes": {"bar": "missed, with an error in a change of 0.63 eV, where 0.5 was allowed and predicting no change gives 1.03", "least_change_taken_as_resolved": "0.65 eV"}}, "failed": {"barrier for electrons": "an error in a change of 1.63 eV, against a bar of 0.50 and 1.60 for predicting no change"}}, "known_limit": "Against 12 measured cases on GaN and SiC, ten of this method's conduction edges were within about 0.8 eV, as often high as low. MgO's was about 3 eV too low, and that of an oxide of Al and Ti 1.5 eV too high. So a change in the barrier for electrons between insulators was no better than predicting none.", "caveats": ["By our own rule, a cell is partly crystallised if its cations' strongest Bragg peak is over half a perfect crystal's. Glassy ones have 0.15 to 0.4 of it, and some lie between.", "The hybrid's gaps of these glasses can miss those of real films by about 2 eV either way. Silica's is 9.9 eV against a measured 8.9 (Afanas'ev and Stesmans, 2000), and MgO's barriers on GaN are 2.3 eV for holes and 0.1 for electrons, against a measured 1.2 and 2.8 (Supardan and colleagues, 2019)."], "quench_ps": 13.8, "partly_crystallised": false, "density_g_cm3": 4.897, "optical_permittivity_zz": 4.074, "gap_ev": {"r2scan": 4.195, "hse06": 5.287, "dielectric_dependent_pbe0": 6.012, "dielectric_dependent_pbe0_with_vibrations": 5.737}, "cations": {"Ge": {"anions_around": 4.571, "median_bond_angstrom": 1.784}, "Zr": {"anions_around": 6.25, "median_bond_angstrom": 2.123}}, "largest_force_left_ev_angstrom": 0.021, "structure_from_learned_potential": {"lattice_angstrom": [[11.253, 0.0, 0.0], [0.0, 11.253, 0.0], [0.0, 0.0, 11.253]], "sites_fractional": [["O", 0.3423, 0.1882, 0.3944], ["Ge", 0.0347, 0.4879, 0.878], ["Zr", 0.381, 0.9301, 0.2196], ["O", 0.5481, 0.7251, 0.0213], ["Zr", 0.9096, 0.5855, 0.3321], ["Zr", 0.7931, 0.2605, 0.899], ["O", 0.2783, 0.8271, 0.7039], ["O", 0.9185, 0.3816, 0.9761], ["O", 0.8753, 0.3055, 0.3132], ["O", 0.8488, 0.083, 0.4395], ["O", 0.1602, 0.1019, 0.9287], ["O", 0.9612, 0.754, 0.6352], ["O", 0.0859, 0.6778, 0.2054], ["Zr", 0.6651, 0.0307, 0.0597], ["O", 0.6134, 0.181, 0.9393], ["Zr", 0.475, 0.8995, 0.7245], ["Ge", 0.2294, 0.9614, 0.6184], ["Zr", 0.1389, 0.811, 0.077], ["Ge", 0.7012, 0.5012, 0.4776], ["Zr", 0.4568, 0.4777, 0.3279], ["O", 0.5203, 0.7966, 0.576], ["O", 0.4206, 0.4842, 0.9959], ["O", 0.0147, 0.2024, 0.152], ["O", 0.958, 0.1574, 0.6216], ["O", 0.7202, 0.225, 0.7327], ["Zr", 0.5344, 0.332, 0.0358], ["Zr", 0.3305, 0.0763, 0.9845], ["O", 0.4838, 0.6182, 0.4475], ["O", 0.7489, 0.8588, 0.4926], ["Zr", 0.4107, 0.6391, 0.0909], ["O", 0.7416, 0.0507, 0.2298], ["O", 0.227, 0.2908, 0.7465], ["O", 0.2917, 0.1032, 0.1764], ["O", 0.8186, 0.1157, 0.0047], ["O", 0.9992, 0.9583, 0.3429], ["Zr", 0.1604, 0.5211, 0.1342], ["O", 0.7173, 0.6304, 0.3885], ["Zr", 0.0005, 0.0929, 0.025], ["Zr", 0.4913, 0.6181, 0.6415], ["O", 0.2183, 0.8591, 0.2587], ["O", 0.3618, 0.5206, 0.7119], ["O", 0.2404, 0.6562, 0.0334], ["O", 0.3511, 0.4147, 0.4498], ["Zr", 0.5326, 0.1829, 0.769], ["Zr", 0.3319, 0.4099, 0.8469], ["O", 0.1678, 0.4369, 0.9495], ["O", 0.3753, 0.2481, 0.9861], ["O", 0.0227, 0.4618, 0.2477], ["O", 0.7565, 0.6375, 0.9744], ["Zr", 0.2674, 0.2996, 0.55], ["O", 0.6028, 0.9358, 0.8507], ["O", 0.05, 0.6342, 0.4472], ["O", 0.812, 0.5557, 0.1744], ["O", 0.9593, 0.1889, 0.8581], ["O", 0.0164, 0.9383, 0.1003], ["Zr", 0.8204, 0.9261, 0.3348], ["O", 0.4896, 0.0139, 0.0931], ["Zr", 0.6628, 0.7729, 0.8841], ["Zr", 0.0349, 0.0854, 0.4719], ["O", 0.1418, 0.9106, 0.4997], ["O", 0.0698, 0.8093, 0.911], ["O", 0.1884, 0.1252, 0.5816], ["Zr", 0.0856, 0.7965, 0.3592], ["O", 0.6449, 0.1669, 0.4623], ["O", 0.103, 0.5969, 0.7614], ["O", 0.4309, 0.2307, 0.6158], ["O", 0.6809, 0.8226, 0.2673], ["O", 0.6378, 0.2415, 0.1578], ["O", 0.4045, 0.0547, 0.8187], ["O", 0.9485, 0.4377, 0.756], ["Ge", 0.03, 0.3033, 0.2677], ["Zr", 0.0961, 0.1597, 0.7542], ["Zr", 0.6809, 0.6913, 0.144], ["O", 0.632, 0.5138, 0.6147], ["O", 0.7343, 0.7308, 0.7223], ["O", 0.8613, 0.4906, 0.4948], ["O", 0.6321, 0.3966, 0.3829], ["O", 0.558, 0.5604, 0.1863], ["O", 0.3772, 0.9862, 0.5837], ["O", 0.4356, 0.3288, 0.2118], ["O", 0.4863, 0.9577, 0.3704], ["O", 0.1235, 0.4095, 0.5619], ["O", 0.5038, 0.7273, 0.7896], ["Zr", 0.4801, 0.1042, 0.4894], ["Ge", 0.3109, 0.24, 0.2459], ["Ge", 0.8347, 0.5087, 0.0236], ["Zr", 0.0124, 0.5266, 0.6059], ["O", 0.193, 0.3378, 0.2126], ["O", 0.0951, 0.2281, 0.3906], ["O", 0.2954, 0.8993, 0.046], ["O", 0.9065, 0.7627, 0.3114], ["O", 0.7269, 0.8632, 0.0396], ["O", 0.4998, 0.3472, 0.8264], ["Zr", 0.7246, 0.224, 0.3075], ["Ge", 0.8183, 0.8204, 0.6324], ["O", 0.1115, 0.9764, 0.7269], ["O", 0.3163, 0.548, 0.2255], ["Zr", 0.7709, 0.1042, 0.6058], ["O", 0.9876, 0.5819, 0.9973], ["Zr", 0.5622, 0.7783, 0.4004], ["Zr", 0.1045, 0.7796, 0.7533], ["O", 0.5855, 0.0454, 0.6424], ["O", 0.8304, 0.9631, 0.6916], ["O", 0.7033, 0.4047, 0.984], ["O", 0.4521, 0.7659, 0.2414]]}, "structure_after_r2scan": {"lattice_angstrom": [[11.249, -0.234, -0.446], [-0.234, 11.28, 0.131], [-0.446, 0.131, 11.202]], "sites_fractional": [["O", 0.3453, 0.1798, 0.3863], ["Ge", 0.0457, 0.4779, 0.8659], ["Zr", 0.3717, 0.937, 0.2108], ["O", 0.5601, 0.7215, 0.0332], ["Zr", 0.936, 0.5879, 0.3214], ["Zr", 0.7852, 0.262, 0.9], ["O", 0.257, 0.8389, 0.7189], ["O", 0.8839, 0.4347, 0.873], ["O", 0.9069, 0.2396, 0.3464], ["O", 0.828, 0.0411, 0.4661], ["O", 0.1522, 0.1323, 0.9229], ["O", 0.9322, 0.7603, 0.6416], ["O", 0.0839, 0.6714, 0.2133], ["Zr", 0.6589, 0.0219, 0.0511], ["O", 0.6132, 0.1854, 0.9477], ["Zr", 0.4499, 0.894, 0.7272], ["Ge", 0.2052, 0.9772, 0.6346], ["Zr", 0.129, 0.8049, 0.0791], ["Ge", 0.7352, 0.4976, 0.4728], ["Zr", 0.4799, 0.4672, 0.332], ["O", 0.4933, 0.7946, 0.5765], ["O", 0.4373, 0.4868, 0.9965], ["O", 0.9992, 0.23, 0.1352], ["O", 0.9385, 0.1673, 0.6213], ["O", 0.7056, 0.2203, 0.7388], ["Zr", 0.543, 0.3343, 0.0388], ["Zr", 0.3194, 0.0813, 0.9745], ["O", 0.5128, 0.6126, 0.4481], ["O", 0.7206, 0.8282, 0.4892], ["Zr", 0.4181, 0.6365, 0.0958], ["O", 0.7238, 0.0465, 0.2367], ["O", 0.2508, 0.2982, 0.7327], ["O", 0.2847, 0.1071, 0.1624], ["O", 0.8154, 0.1092, 0.0057], ["O", 0.9797, 0.9809, 0.3305], ["Zr", 0.164, 0.5171, 0.1404], ["O", 0.7613, 0.6115, 0.3657], ["Zr", 0.9999, 0.102, 0.0223], ["Zr", 0.5312, 0.6251, 0.6452], ["O", 0.2077, 0.8737, 0.2627], ["O", 0.3937, 0.5306, 0.7053], ["O", 0.2412, 0.6587, 0.0464], ["O", 0.3769, 0.4012, 0.4465], ["Zr", 0.5198, 0.1831, 0.7736], ["Zr", 0.3478, 0.4203, 0.8372], ["O", 0.1844, 0.4375, 0.9418], ["O", 0.3853, 0.247, 0.9758], ["O", 0.0334, 0.45, 0.2651], ["O", 0.7686, 0.6502, 0.9723], ["Zr", 0.2713, 0.2958, 0.5359], ["O", 0.5921, 0.9436, 0.8748], ["O", 0.0558, 0.6613, 0.4575], ["O", 0.8319, 0.5474, 0.1632], ["O", 0.9463, 0.2003, 0.8618], ["O", 0.0277, 0.9452, 0.0902], ["Zr", 0.8029, 0.9162, 0.3362], ["O", 0.4831, 0.0187, 0.0921], ["Zr", 0.6571, 0.7809, 0.8974], ["Zr", 0.0087, 0.1014, 0.4695], ["O", 0.1065, 0.9271, 0.5113], ["O", 0.0389, 0.7869, 0.9184], ["O", 0.1673, 0.1341, 0.5953], ["Zr", 0.0752, 0.8263, 0.3592], ["O", 0.6406, 0.1571, 0.4697], ["O", 0.0814, 0.6026, 0.7626], ["O", 0.4322, 0.2241, 0.6119], ["O", 0.659, 0.8113, 0.2703], ["O", 0.6556, 0.2607, 0.1699], ["O", 0.3897, 0.0515, 0.8149], ["O", 0.0374, 0.3846, 0.7308], ["Ge", 0.043, 0.2944, 0.2724], ["Zr", 0.0842, 0.2021, 0.7531], ["Zr", 0.7059, 0.6843, 0.1591], ["O", 0.6731, 0.5219, 0.6052], ["O", 0.6977, 0.7239, 0.7246], ["O", 0.8938, 0.4722, 0.4882], ["O", 0.6549, 0.3864, 0.3879], ["O", 0.5702, 0.5673, 0.1995], ["O", 0.3481, 0.9851, 0.5787], ["O", 0.4468, 0.3223, 0.2097], ["O", 0.4759, 0.9578, 0.3706], ["O", 0.1615, 0.4329, 0.5323], ["O", 0.4949, 0.7345, 0.7989], ["Zr", 0.4709, 0.0932, 0.4948], ["Ge", 0.3168, 0.2387, 0.2385], ["Ge", 0.8416, 0.5174, 0.0045], ["Zr", 0.0445, 0.5207, 0.5936], ["O", 0.1981, 0.3337, 0.2071], ["O", 0.123, 0.2284, 0.3976], ["O", 0.2771, 0.9053, 0.0394], ["O", 0.9015, 0.771, 0.2875], ["O", 0.7375, 0.8634, 0.0562], ["O", 0.5111, 0.3521, 0.8277], ["Zr", 0.7281, 0.2131, 0.3205], ["Ge", 0.7889, 0.8113, 0.6361], ["O", 0.0937, 0.9837, 0.7428], ["O", 0.3337, 0.5337, 0.2247], ["Zr", 0.7581, 0.0977, 0.6204], ["O", 0.0083, 0.5434, 0.0128], ["Zr", 0.5392, 0.7845, 0.3977], ["Zr", 0.0767, 0.7952, 0.7594], ["O", 0.5686, 0.0368, 0.6544], ["O", 0.7993, 0.9487, 0.7068], ["O", 0.7193, 0.4017, 0.9958], ["O", 0.4265, 0.7689, 0.2379]]}, "run_times": ["r²SCAN and HSE06 on the channel's crystal in our DFT code (8 atoms): 8 s on 16 vCPUs (Intel Xeon).", "melt, quench and vibrations of the glass with PET-MAD, 6 runs (105 atoms): 1,757 to 3,074 s each on 4 vCPUs (AMD EPYC).", "r²SCAN relaxation of the glass in our DFT code, 6 runs (105 atoms): 167 to 438 s each on 16 vCPUs (AMD EPYC, Intel Xeon).", "levels of the glass in our DFT code, once with HSE06 and twice with dielectric-dependent PBE0, 6 runs (105 atoms): 314 to 462 s each on 16 vCPUs (AMD EPYC, Intel Xeon).", "melt and quench of the insulator on the channel with PET-MAD, 10 runs (270 atoms): 740 to 2,400 s each on 16 vCPUs (AMD EPYC, Intel Xeon).", "r²SCAN relaxation of the stack in our DFT code, 10 runs (366 atoms): 215 to 810 s each on 16 vCPUs (AMD EPYC, Intel Xeon)."]}